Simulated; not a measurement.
{"property": "hyperfine couplings of a paramagnetic defect, as ESR and ENDOR would see them", "host": "crystalline InGaZnO₄, with Ga and Zn ordered in rows", "formula": "InGaZnO4", "defect": "Si on a site of Ga next to an interstitial F", "symbol": "Si_Ga–F_i", "charge": 1, "spin_S": "1/2", "method": "Every coupling is calculated by DFT, and not measured, in the plane-wave PAW program VASP 6.6.1 (a patched build), with the tensors as in Szász, Hornos, Marsman and Gali (Phys. Rev. B 88, 075202). Each is under its method's name: the screened hybrid HSE06; DD-PBE0, an unscreened hybrid with a share of 1/ε∞ = 0.247 of exact exchange (with ε∞ from r²SCAN in our DFT code); the meta-GGA r²SCAN; or the GGA PBEsol. With less exact exchange a trapped carrier tends to spread further. The cell has 168 sites, on r²SCAN's lattice from our DFT code, with the Γ point alone, a cutoff of 405 eV and the PAW files F, Ga_d_GW, In_d, O, Si_GW and Zn_GW. The starting structure and the spin came from an earlier search over sites, shapes and spins, in r²SCAN and HSE06 in our DFT code. HSE06 relaxed it at that spin, aiming at forces under 0.05 eV/Å. Each method was then made self-consistent at that one structure and spin, from HSE06's orbitals. The contact term includes VASP's perturbative term for the core's polarisation at F and O, which VASP finds with a GGA's potential in every method. It leaves out the frozen core's polarisation at Ga, In, Si and Zn. The calculation is scalar-relativistic, with no spin–orbit coupling, and so has no g shift and no orbital term. It has no vibrations either. Nuclear spins, moments and abundances are from EasySpin's table, after Stone (IAEA INDC(NDS)-0658 and 0650). For Zn the quadrupole moment is from Stone's later table (INDC(NDS)-0833).", "lab_check": "For nuclei other than transition-metal guests' own, the method passed its check against 73 measured couplings of 45 centres: HSE06's median error in a coupling's size was 7%, with 65 within 30%. DD-PBE0's was 7%, r²SCAN's 10% and PBEsol's 19%. HSE06's median error in 16 measured quadrupole couplings' sizes was 8%, and 58 of 71 centres had the point group of their source's model. Signs weren't checked, and many of the measured values were read from abstracts or from others' tables. Another 8 measured centres have no finished calculation.", "known_error": "In tests in HSE06 on a few centres, the largest coupling of the atom with the most spin changed by up to 7% in a cell twice as large (5 centres, in SiC, AlN, Si₃N₄ and HfO₂), by up to 3% with a higher cutoff and finer grids (9 centres), and by under 1% when relaxed further (10). In the first two of those tests, weaker couplings changed by up to 11% and 6%. All of those were at the Γ point. For five more centres in smaller cells of InGaZnO₄, In₂O₃ and ZnO, three of them at a mean-value point, the higher cutoff and finer grids changed none by over 4%. In narrower gaps the spin reaches further, and the errors are larger: for Se⁺ in Si, in PBEsol, 512 sites on a mesh changed the nearest Si's coupling by about 20%, and a weaker one by over a factor of two. Each PAW file was tested on a few small radicals or free ions, against all-electron X2C in PySCF in the same functional, with the coupling's operator by our own code. Each isotope below has VASP's error in a for the worst test with s-like spin, and for the worst with pure p or d spin, whose a comes from polarisation alone, where there was such a test. Those errors are percentages of the all-electron HSE06 value, and a positive one lies on the side away from zero. With p or d spin, much of r²SCAN's and PBEsol's difference from HSE06 in a is this error in the core's treatment, so b and the atoms' spins compare the functionals more fairly. The field gradients weren't tested in that way. Quadrupole couplings of B, Zn, Ga, Ge and In may be somewhat off. Searching 61 defects again, with three times the random moves, found a lower state at 7 of their 183 stable charges (4%).", "definitions": "Couplings are for H = S·A·I, with the state's whole spin S, and include the sign of the isotope's magnetic moment. The isotropic part a is the contact term. The axial part b is half of the dipolar principal value of largest size, so an axial tensor has a + 2b along its axis and a − b across it. At g = 2, 28.0 MHz splits a line by 1 mT. Vzz is the electric field gradient's principal value of largest size, and η is |Vxx − Vyy|/|Vzz|. In the methods other than HSE06, b and Vzz are from the principal values whose axes lie nearest to HSE06's. An atom's spin is the net spin, in electrons, of all the space that is nearer to it than to any other atom, so a vacancy's is shared among its neighbours. The parts by angular momentum are those within its PAW sphere, which misses much of a diffuse orbital and can take in some of a neighbour's. Places are in Å from the defect's middle. They and the axes are in the Cartesian frame of the primitive cell below. A small v is a vacancy.", "notes": ["The search met a lower state, at this charge or another, in which the host had rearranged further or another defect had formed. That state wasn't taken as a start."], "structure_in_HSE06": {"in_words": "One F lies between the sites, with 1 Ga at 1.84 Å, 2 Zn at 1.95 to 2.25 Å and 1 O at 2.29 Å. One Si lies on a 5-fold site of Ga, with 4 O at 1.64 to 1.68 Å. Those two atoms are 3.64 Å apart. Of the host's other atoms, these have drawn apart: Ga–O from 1.89 to 3.06 Å.", "atoms_as_element_x_y_z_spin": ["F -1.07 -0.42 -1.41 0.03", "Si 1.07 0.42 1.41 0.00", "O 2.47 1.21 1.12 0.00", "O -0.29 1.28 1.03 0.00", "O 1.07 -1.21 1.01 0.00", "O 1.00 0.37 3.09 0.00", "Ga -2.24 -1.84 -1.35 0.00", "Zn -0.47 1.44 -1.44 0.01", "Zn 0.93 -1.43 -1.43 0.00", "O -2.59 1.10 -0.60 0.62", "O -0.61 -2.75 -1.05 0.00", "O 1.21 0.49 -1.15 0.00", "O -2.36 -1.62 -3.26 0.00", "O -0.70 1.35 -3.42 0.00", "O -2.35 -1.56 0.71 0.00", "Zn -2.24 0.36 1.22 0.00", "O -4.04 1.34 1.09 0.32"]}, "spin_on_all_atoms_by_element": {"HSE06": {"F": 0.03, "Ga": -0.01, "In": 0.0, "O": 0.97, "Si": 0.0, "Zn": 0.01}, "DD-PBE0": {"F": 0.03, "Ga": -0.01, "In": 0.0, "O": 0.97, "Si": 0.0, "Zn": 0.01}, "r²SCAN": {"F": 0.04, "Ga": -0.01, "In": 0.0, "O": 0.95, "Si": 0.0, "Zn": 0.02}, "PBEsol": {"F": 0.04, "Ga": 0.0, "In": 0.0, "O": 0.92, "Si": 0.0, "Zn": 0.04}}, "isotopes": {"¹⁹F": {"I": "1/2", "γ/2π_MHz/T": 40.078, "natural_abundance_percent": 100.0, "tests_on_radicals": {"with s-like spin": {"all_electron_a_in_HSE06_MHz": 999, "VASP's_error_percent": {"HSE06": -1, "r²SCAN": 7, "PBEsol": 0}}, "with pure p spin": {"all_electron_a_in_HSE06_MHz": 153, "VASP's_error_percent": {"HSE06": 32, "r²SCAN": 205, "PBEsol": 59}}, "VASP's_error_in_b_in_HSE06_percent": 1}}, "²⁹Si": {"I": "1/2", "γ/2π_MHz/T": -8.465, "natural_abundance_percent": 4.6832, "tests_on_radicals": {"with s-like spin": {"all_electron_a_in_HSE06_MHz": -416, "VASP's_error_percent": {"HSE06": 1, "r²SCAN": -5, "PBEsol": 2}}, "with pure p spin": {"all_electron_a_in_HSE06_MHz": -145, "VASP's_error_percent": {"HSE06": 3, "r²SCAN": -15, "PBEsol": 8}}, "VASP's_error_in_b_in_HSE06_percent": -1}}, "¹⁷O": {"I": "5/2", "γ/2π_MHz/T": -5.774, "Q_barn": -0.0256, "natural_abundance_percent": 0.038, "tests_on_radicals": {"with s-like spin": {"all_electron_a_in_HSE06_MHz": -275, "VASP's_error_percent": {"HSE06": 3, "r²SCAN": 15, "PBEsol": 6}}, "with pure p spin": {"all_electron_a_in_HSE06_MHz": -58.8, "VASP's_error_percent": {"HSE06": 5, "r²SCAN": 69, "PBEsol": 19}}, "VASP's_error_in_b_in_HSE06_percent": 2}}, "⁶⁹Ga": {"I": "3/2", "γ/2π_MHz/T": 10.248, "Q_barn": 0.171, "natural_abundance_percent": 60.108, "tests_on_radicals": {"with s-like spin": {"all_electron_a_in_HSE06_MHz": 1783, "VASP's_error_percent": {"HSE06": -1, "r²SCAN": -3, "PBEsol": 0}}, "with pure p spin": {"all_electron_a_in_HSE06_MHz": -310, "VASP's_error_percent": {"HSE06": 22, "r²SCAN": 31, "PBEsol": 5}}, "VASP's_error_in_b_in_HSE06_percent": -2}}, "⁶⁷Zn": {"I": "5/2", "γ/2π_MHz/T": 2.669, "Q_barn": 0.122, "natural_abundance_percent": 4.1, "tests_on_radicals": {"with s-like spin": {"all_electron_a_in_HSE06_MHz": 577, "VASP's_error_percent": {"HSE06": -2, "r²SCAN": -1, "PBEsol": 0}}, "VASP's_error_in_b_in_HSE06_percent": 3}}, "¹¹⁵In": {"I": "9/2", "γ/2π_MHz/T": 9.386, "Q_barn": 0.77, "natural_abundance_percent": 95.71, "tests_on_radicals": {"with s-like spin": {"all_electron_a_in_HSE06_MHz": 3007, "VASP's_error_percent": {"HSE06": -3, "r²SCAN": 0, "PBEsol": 1}}, "with pure p spin": {"all_electron_a_in_HSE06_MHz": -489, "VASP's_error_percent": {"HSE06": -3, "r²SCAN": 2, "PBEsol": -2}}, "VASP's_error_in_b_in_HSE06_percent": 0}}}, "about_the_shells": "No symmetry was imposed on the runs. The approximate point group has those of the crystal's operations that keep the nearby atoms within 0.07 Å (0.2 Å in a flexible network, if its bonds match), and the main spins and their couplings within 15%, in HSE06 or on a mesh if one was run. Spins and tensors are averaged over it, since the supercell and its k-point often have less symmetry than the defect. Where they split like nuclei by more than that, the group found is too low. A shell is the nuclei of one element that lie about as far from the defect's middle and whose principal values match within about 5% of the largest, by symmetry or by chance. Its values are their mean, and its place, neighbours and axis are those of one of them. Only the defect's own atoms, those with the most spin and the most strongly coupled are given, and none that lies nearly as close to the defect's image in the next cell. The values are for one frozen structure, whose spin can be gathered on fewer atoms than ESR finds. A real centre that hops or tunnels between like distortions shows their average, and one on another of the host's sites may differ.", "approximate_point_group": "C1", "shells": [{"nucleus": "¹⁹F", "count": 1, "role": "the defect's own", "place_Å": "-1.07 -0.42 -1.41", "from_the_nearest_atom_with_the_most_spin_Å": 2.29, "neighbours": "1 Ga at 1.84 Å and 1 Zn at 1.95 Å", "spin_on_each_atom": {"HSE06": 0.032, "DD-PBE0": 0.032, "r²SCAN": 0.037, "PBEsol": 0.043}, "spin_in_its_sphere_in_HSE06": {"s": 0.001, "p": 0.031}, "isotropic_a_MHz": {"HSE06": 115, "DD-PBE0": 115, "r²SCAN": 120, "PBEsol": 93.5}, "core's_part_of_a_in_HSE06_MHz": -45.7, "axial_b_MHz": {"HSE06": 69.1, "DD-PBE0": 69.1, "r²SCAN": 78.7, "PBEsol": 86.3}, "principal_values_in_HSE06_MHz": [253, 45.9, 45.1], "axis_of_b_in_HSE06": "-0.58 0.79 0.20"}, {"nucleus": "²⁹Si", "count": 1, "role": "the defect's own", "place_Å": "1.07 0.42 1.41", "from_the_nearest_atom_with_the_most_spin_Å": 4.23, "neighbours": "4 O at 1.64 to 1.68 Å", "spin_on_each_atom": {"HSE06": 0.0, "DD-PBE0": 0.0, "r²SCAN": 0.0, "PBEsol": 0.0}, "isotropic_a_MHz": {"HSE06": 0.3, "DD-PBE0": 0.3, "r²SCAN": 0.33, "PBEsol": 0.25}, "axial_b_MHz": {"HSE06": -0.15, "DD-PBE0": -0.15, "r²SCAN": -0.14, "PBEsol": -0.14}, "principal_values_in_HSE06_MHz": [0.5, 0.41, 0.0], "axis_of_b_in_HSE06": "0.88 -0.09 0.47"}, {"nucleus": "¹⁷O", "count": 1, "role": "the one with the most spin in HSE06", "place_Å": "-2.59 1.10 -0.60", "neighbours": "1 Ga at 1.82 Å and 1 Zn at 2.00 Å", "spin_on_each_atom": {"HSE06": 0.622, "DD-PBE0": 0.623, "r²SCAN": 0.57, "PBEsol": 0.504}, "spin_in_its_sphere_in_HSE06": {"s": 0.01, "p": 0.532}, "isotropic_a_MHz": {"HSE06": -43.5, "DD-PBE0": -42.3, "r²SCAN": -78.1, "PBEsol": -26.7}, "core's_part_of_a_in_HSE06_MHz": 86.7, "axial_b_MHz": {"HSE06": -100, "DD-PBE0": -101, "r²SCAN": -92.5, "PBEsol": -79.6}, "principal_values_in_HSE06_MHz": [-244, 57.3, 56.1], "axis_of_b_in_HSE06": "-0.61 0.29 0.74", "quadrupole_coupling_eQVzz/h_MHz": {"HSE06": -9.67, "DD-PBE0": -9.7, "r²SCAN": -8.47, "PBEsol": -7.06}, "η_in_HSE06": 0.77}, {"nucleus": "¹⁷O", "count": 1, "place_Å": "-4.04 1.34 1.09", "from_the_nearest_atom_with_the_most_spin_Å": 2.25, "neighbours": "1 Ga at 1.87 Å and 2 Zn at 1.96 to 2.05 Å", "spin_on_each_atom": {"HSE06": 0.322, "DD-PBE0": 0.321, "r²SCAN": 0.329, "PBEsol": 0.332}, "spin_in_its_sphere_in_HSE06": {"s": 0.012, "p": 0.281}, "isotropic_a_MHz": {"HSE06": -77.8, "DD-PBE0": -77.3, "r²SCAN": -88.2, "PBEsol": -58.8}, "core's_part_of_a_in_HSE06_MHz": 45.9, "axial_b_MHz": {"HSE06": -53.7, "DD-PBE0": -53.6, "r²SCAN": -54.1, "PBEsol": -52.6}, "principal_values_in_HSE06_MHz": [-185, -24.3, -23.9], "axis_of_b_in_HSE06": "-0.54 0.13 0.83", "quadrupole_coupling_eQVzz/h_MHz": {"HSE06": -4.3, "DD-PBE0": -4.29, "r²SCAN": -4.17, "PBEsol": -4.04}, "η_in_HSE06": 0.76}, {"nucleus": "⁶⁹Ga", "count": 1, "place_Å": "-4.13 1.49 -1.47", "from_the_nearest_atom_with_the_most_spin_Å": 1.82, "neighbours": "4 O at 1.82 to 1.86 Å", "spin_on_each_atom": {"HSE06": -0.009, "DD-PBE0": -0.009, "r²SCAN": -0.008, "PBEsol": -0.005}, "spin_in_its_sphere_in_HSE06": {"s": -0.005, "p": -0.008, "d": 0.003}, "isotropic_a_MHz": {"HSE06": -79.0, "DD-PBE0": -78.7, "r²SCAN": -74.9, "PBEsol": -60.0}, "axial_b_MHz": {"HSE06": -0.74, "DD-PBE0": -0.75, "r²SCAN": -0.89, "PBEsol": -1.14}, "principal_values_in_HSE06_MHz": [-80.5, -79.0, -77.5], "quadrupole_coupling_eQVzz/h_MHz": {"HSE06": -16.7, "DD-PBE0": -16.7, "r²SCAN": -16.2, "PBEsol": -16.1}, "η_in_HSE06": 0.78}, {"nucleus": "⁶⁹Ga", "count": 1, "place_Å": "-5.64 0.38 1.13", "from_the_nearest_atom_with_the_most_spin_Å": 3.58, "neighbours": "5 O at 1.87 to 2.13 Å", "spin_on_each_atom": {"HSE06": 0.002, "DD-PBE0": 0.002, "r²SCAN": 0.001, "PBEsol": 0.003}, "spin_in_its_sphere_in_HSE06": {"s": -0.001, "d": 0.003}, "isotropic_a_MHz": {"HSE06": -29.5, "DD-PBE0": -28.8, "r²SCAN": -33.8, "PBEsol": -22.5}, "axial_b_MHz": {"HSE06": 3.23, "DD-PBE0": 3.25, "r²SCAN": 3.19, "PBEsol": 3.41}, "principal_values_in_HSE06_MHz": [-33.2, -32.2, -23.0], "axis_of_b_in_HSE06": "0.69 0.70 0.19", "quadrupole_coupling_eQVzz/h_MHz": {"HSE06": 7.16, "DD-PBE0": 7.17, "r²SCAN": 6.6, "PBEsol": 5.56}, "η_in_HSE06": 0.15}, {"nucleus": "⁶⁷Zn", "count": 1, "place_Å": "-2.24 0.36 1.22", "from_the_nearest_atom_with_the_most_spin_Å": 2.0, "neighbours": "5 O at 1.95 to 2.17 Å", "spin_on_each_atom": {"HSE06": -0.004, "DD-PBE0": -0.004, "r²SCAN": 0.002, "PBEsol": 0.007}, "spin_in_its_sphere_in_HSE06": {"s": -0.006, "p": -0.006, "d": 0.007}, "isotropic_a_MHz": {"HSE06": -23.8, "DD-PBE0": -23.7, "r²SCAN": -21.6, "PBEsol": -16.2}, "axial_b_MHz": {"HSE06": 0.88, "DD-PBE0": 0.88, "r²SCAN": 1.13, "PBEsol": 1.31}, "principal_values_in_HSE06_MHz": [-25.4, -23.9, -22.0], "quadrupole_coupling_eQVzz/h_MHz": {"HSE06": -18.7, "DD-PBE0": -18.7, "r²SCAN": -18.3, "PBEsol": -18.3}, "η_in_HSE06": 0.66}, {"nucleus": "¹¹⁵In", "count": 1, "place_Å": "-3.96 1.33 4.13", "from_the_nearest_atom_with_the_most_spin_Å": 4.93, "neighbours": "6 O at 2.15 to 2.25 Å", "spin_on_each_atom": {"HSE06": -0.001, "DD-PBE0": -0.001, "r²SCAN": -0.001, "PBEsol": -0.001}, "spin_in_its_sphere_in_HSE06": {"p": -0.001}, "isotropic_a_MHz": {"HSE06": -10.1, "DD-PBE0": -9.91, "r²SCAN": -11.0, "PBEsol": -9.57}, "axial_b_MHz": {"HSE06": -0.21, "DD-PBE0": -0.21, "r²SCAN": -0.24, "PBEsol": -0.22}, "principal_values_in_HSE06_MHz": [-10.5, -9.96, -9.85], "axis_of_b_in_HSE06": "0.53 0.39 0.75", "quadrupole_coupling_eQVzz/h_MHz": {"HSE06": 194, "DD-PBE0": 194, "r²SCAN": 185, "PBEsol": 189}, "η_in_HSE06": 0.5}], "agreement_between_methods": {"about": "Each is against HSE06. The overlap is 1 − Σ|s − s′|/Σ(|s| + |s′|) over all atoms, and is 1 where their spins are the same. The counts and the mean are over the shells above that have a principal value of 5 MHz or more in HSE06, and the mean is of the changes' sizes, in the principal value whose axis lies nearest to that of HSE06's largest. DD-PBE0 has nearly HSE06's share of exact exchange in this host, so their agreement is little test.", "DD-PBE0": {"overlap_of_the_atoms'_spins": 1.0, "shells_with_the_same_sign_of_a": "7 of 7", "same_strongest_shell": true, "mean_change_in_the_largest_principal_value_percent": 1}, "r²SCAN": {"overlap_of_the_atoms'_spins": 0.95, "shells_with_the_same_sign_of_a": "7 of 7", "same_strongest_shell": true, "mean_change_in_the_largest_principal_value_percent": 8}, "PBEsol": {"overlap_of_the_atoms'_spins": 0.89, "shells_with_the_same_sign_of_a": "7 of 7", "same_strongest_shell": true, "mean_change_in_the_largest_principal_value_percent": 16}}, "host_crystal": {"space_group": "P2/m", "primitive_cell_Å": ["6.6346 0.0248 0.0275", "-1.6479 2.8543 0.0000", "1.6985 0.9806 8.6074"], "supercell_matrix": [[-2, -3, 1], [0, 3, -1], [-1, -3, -1]], "nearest_image_Å": 13.2}, "run_times": ["a rough start in PBEsol or PBEsol+U, an HSE06 relaxation, and the couplings in HSE06 and then in the three other methods, in VASP (169 atoms): 8,447 s on 32 vCPUs (AMD EPYC)."]}